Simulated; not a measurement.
{"formula": "CrFeB", "space_group": "Pnma", "property": "plasma frequency and Fermi velocity", "method": {"name": "r²SCAN", "program": "The DFT code and BoltzTraP2 26.3.1", "known_error": "In our tests on 28 metals, its plasma frequencies missed the measured ones by 13% in the median and were mostly too high, most of all in the magnets Fe and FeSn, at 1.7 and 2.6 times the measured."}, "notes": ["BoltzTraP2 interpolated the bands from 780 irreducible k-points. The sums over the Fermi surface are at 300 K, without spin–orbit coupling. The plasma frequency is Drude's, unscreened. All electrons are taken to have one mean free path λ, which isn't calculated. Correlations that make electrons heavier are left out.", "These are the figures of the magnetic order that is given, and can change much with that order.", "The remaining notes are on the crystal's structure and ground state.", "r²SCAN puts the magnetic metals Cr, Fe and Co too low in energy beside many of their compounds, so one that has been made can seem unstable, most of all where that element is among its competing phases.", "r²SCAN can give a metal moments that are too large, or that the real one lacks, and can choose the wrong order."], "values": {"plasma_frequency_eV": 2.65, "rms_fermi_velocity_1e5_m_per_s": 2.34, "resistivity_times_mean_free_path_1e-16_ohm_m2": 18.0, "lowest_plasma_frequency_eV": 2.44, "highest_plasma_frequency_eV": 2.86, "resistivity_times_mean_free_path_along_best_axis_1e-16_ohm_m2": 15.3, "resistivity_times_mean_free_path_along_worst_axis_1e-16_ohm_m2": 20.0, "spin_polarisation_of_current_percent": -28}, "structure": {"cell": {"a": 5.586, "b": 2.944, "c": 6.778}, "sites": [["Cr", "4c", 0.026, 0.25, 0.1723], ["Fe", "4c", 0.1488, 0.25, 0.5574], ["B", "4c", 0.2632, 0.25, 0.8584]], "relaxed_in": "r²SCAN", "starting_structure": "a guess, made by putting other elements into another crystal's structure, and relaxing or resizing it with learned potentials"}, "ground_state": {"method": "r²SCAN", "program": "dft", "energy_above_hull_meV_per_atom": 125, "magnetic_order": "ferromagnetic"}, "notes_on_the_results": {"notes": ["The plasma frequency is 2.86 eV along a, 2.64 along c and 2.44 along b, with a root mean square of 2.65.", "The resistivity times λ is 15.3 × 10⁻¹⁶ Ω m² along a, 19.6 along c and 20.0 along b, with a harmonic mean of 18.0.", "The mean plasma frequency is 1.59 eV for the majority spin and 2.12 eV for the minority spin, which add in squares. In these sums the two spins have 0.27 and 0.19 states per eV and atom, with root-mean-square velocities of 1.83 and 2.92 × 10⁵ m/s. With one relaxation time, the current's spin polarisation is 28%, in favour of the minority spin.", "The remaining notes are on the crystal's structure and ground state.", "Another structure of this formula, one from OQMD in space group Ima2, lies 10 meV per atom below the crystal."]}, "run_times": {"this_property": ["r²SCAN single point with band energies, 6 runs (12 atoms, 840 k-points, spin-polarised): from 14 s (bands at 126 k-points) to 16 s (bands at 320 k-points) on 16 vCPUs (AMD EPYC), summing to 91 s.", "BoltzTraP2, band interpolation and Boltzmann transport, 3 runs (12 atoms, 15 bands): from 4 s (126 irreducible k-points) to 7 s (780 irreducible k-points) on 4 vCPUs (AMD EPYC), summing to 16 s.", "Together these used 25 vCPU-minutes."]}}